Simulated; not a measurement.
{"formula": "Mn4Pt15Ga", "space_group": "P4/mmm", "property": "relaxed structure and formation energy", "method": {"name": "r²SCAN", "program": "our DFT code", "known_error": "On magnetic metals in our tests, it missed measured formation enthalpies by 0.08 eV per atom and volumes by 2% on average. Its competing phases and elements may have used any of our builds. Put on one zero, their energies agreed within 0.13 meV per atom in nine of ten, but about one magnetic run in fifty ended in another state."}, "notes": ["A learned potential took the relaxation's first steps, and DFT finished it. No distortion of lower symmetry was looked for, except any that an order of spins or orbitals brings, so the crystal may be unstable against one.", "The values with spin–orbit coupling rest on a further run, with no atom moved and the spins started along c. All the others leave it out. In our tests on six compounds, our DFT code and VASP differed by 0.01 eV per atom on average in the coupling's effect on the formation energy.", "The hull is built from a list of measured and predicted phases of these elements, in the same method. Most of those were relaxed by a learned potential and then loosely by DFT, which in a few left the potential's cell as it was.", "In our tests the cohesive energies of 22 transition metals missed by 0.4 eV per atom on average, and a compound carries its elements' errors in proportion.", "The states at the Fermi level are averaged over about 0.1 eV.", "A label such as Mn1 counts that element's sites, in the structure's order.", "The formation energy is relative to antiferromagnetic δ-Mn (lower in r²SCAN than its usual form), fcc Pt and α-Ga.", "Our list of phases has no other structure of this formula, so none was compared.", "r²SCAN can give a metal moments that are too large, or that the real one lacks, and can choose the wrong order."], "values": {"formation_energy_eV_per_atom": -0.501, "energy_above_hull_meV_per_atom": 6, "cohesive_energy_eV_per_atom": 5.55, "band_gap_eV": 0.0, "states_at_fermi_level_per_eV_per_atom": 0.74, "unenhanced_sommerfeld_coefficient_mJ_per_K2_per_mol_of_atoms": 1.73, "density_g_per_cm3": 17.87, "volume_Å3_per_atom": 14.94, "magnetic_order": "ferromagnetic", "kind_of_order_is_decided_in_this_method": true, "net_moment_μB_per_formula_unit": 18.36, "formation_energy_with_spin_orbit_eV_per_atom": -0.477, "band_gap_with_spin_orbit_eV": 0.0, "states_at_fermi_level_with_spin_orbit_per_eV_per_atom": 0.73, "dimensions_of_bonding": 3, "is_polar": false, "nearest_neighbours_Å": {"Mn–Pt": 2.76, "Pt–Ga": 2.76, "Pt–Pt": 2.76}, "neighbours": {"Mn1 and Mn2": "12 Pt at 2.76 to 2.77 Å [cuboctahedron]", "Pt1": "8 Pt at 2.76 Å and 4 Ga at 2.77 Å [cuboctahedron]", "Pt2, Pt3, Pt4 and Pt6": "8 Pt at 2.76 to 2.77 Å and 4 Mn at 2.76 to 2.77 Å [cuboctahedron]", "Pt5": "8 Pt (4 at 2.76 and 4 at 2.77 Å), 2 Ga at 2.76 Å and 2 Mn at 2.77 Å [cuboctahedron]", "Ga": "12 Pt (8 at 2.76 and 4 at 2.77 Å) [cuboctahedron]"}, "shortest_distances_of_other_pairs_Å": {"Mn–Ga": 3.9, "Mn–Mn": 3.91, "Ga–Ga": 3.91}, "lowest_mixture_of_other_formulas": [{"formula": "MnPt3", "space_group": "Pm-3m", "share_of_atoms": 0.8, "formation_energy_eV_per_atom": -0.515, "structure_is_from": "the Materials Project"}, {"formula": "Pt3Ga", "space_group": "P4/mbm", "share_of_atoms": 0.2, "formation_energy_eV_per_atom": -0.48, "structure_is_from": "the Materials Project"}], "energy_above_that_mixture_meV_per_atom": 6}, "structure": {"cell": {"a": 3.912, "c": 19.519}, "sites": [["Mn", "2g", 0, 0, 0.1998], ["Mn", "2g", 0, 0, 0.4], ["Pt", "1c", 0.5, 0.5, 0], ["Pt", "2e", 0, 0.5, 0.5], ["Pt", "2h", 0.5, 0.5, 0.1996], ["Pt", "2h", 0.5, 0.5, 0.4001], ["Pt", "4i", 0, 0.5, 0.0997], ["Pt", "4i", 0, 0.5, 0.2999], ["Ga", "1a", 0, 0, 0]], "relaxed_in": "r²SCAN", "before_relaxation": {"source": "a guess, made by putting other elements into another crystal's structure, and relaxing or resizing it with learned potentials", "space_group": "P4/mmm", "cell": {"a": 3.915, "c": 19.523}, "sites": [["Mn", "2g", 0, 0, 0.1992], ["Mn", "2g", 0, 0, 0.3998], ["Pt", "1c", 0.5, 0.5, 0], ["Pt", "2e", 0, 0.5, 0.5], ["Pt", "2h", 0.5, 0.5, 0.1996], ["Pt", "2h", 0.5, 0.5, 0.3998], ["Pt", "4i", 0, 0.5, 0.0995], ["Pt", "4i", 0, 0.5, 0.2997], ["Ga", "1a", 0, 0, 0]]}}, "notes_on_the_results": {"notes": ["The relaxed crystal is itself among the listed phases, one built by analogy with a form of Mn₄Ni₁₅Ga."]}, "run_times": {"relaxation_and_ground_state": ["The learned potential PET-OMat, first guess at the structure, which DFT may not use (20 atoms): 8 s on 4 vCPUs (AMD EPYC).", "Our DFT code, r²SCAN single point (20 atoms, 32 k-points, spin-polarised): 35 s on 4 vCPUs (Intel Xeon).", "Our DFT code, r²SCAN single point, 32 runs (spin-polarised): from 11 s (20 atoms, 256 k-points, light settings) to 5.3 min (80 atoms, 64 k-points, light settings) on 16 vCPUs, summing to 35 min.", "Our DFT code, r²SCAN relaxation, 4 runs (spin-polarised): from 13 s (20 atoms, 128 k-points, 5 steps) to 5.8 min (40 atoms, 392 k-points, 4 steps) on 16 vCPUs, summing to 8.4 min.", "Our DFT code, r²SCAN single point with band energies (20 atoms, 784 k-points, bands at 96 k-points, spin-polarised): 2.1 min on 16 vCPUs (Intel Xeon).", "Our DFT code, r²SCAN single point with density of states (20 atoms, 98 k-points, 784-point k-mesh for the density of states, spin-polarised): 64 s on 16 vCPUs (Intel Xeon).", "Our DFT code, r²SCAN+SOC single point with density of states (20 atoms, 98 k-points, 784-point k-mesh for the density of states): 73 s on 16 vCPUs (AMD EPYC).", "Together these used 13 vCPU-hours."]}}